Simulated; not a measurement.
{"formula": "SrAl2O4", "space_group": "P2_1", "property": "relaxed structure and ground state", "method": {"name": "rVV10", "program": "VASP 6.6.1", "in_general": "The crystal is relaxed with density functional theory in VASP, a plane-wave PAW code, using rVV10, a nonlocal van der Waals functional, with spin. DFT starts from a learned potential's guess (PET-MAD or PET-OMat) where that lies near the starting structure, and from the starting structure too where the guess goes far. A few collinear magnetic orders are tried wherever a moment survives, and the relaxation keeps the starting symmetry unless such an order lowers it. All this is at 0 K, for perfectly ordered crystals, without zero-point energy, spin–orbit coupling or a Hubbard U. VASP gives the energies, forces and stresses, and our own optimiser moves the atoms and the cell, with the stress corrected for the finite cutoff."}, "values": {"volume_Å3_per_atom": 14.05, "density_g_per_cm3": 3.47, "formation_energy_eV_per_atom": -3.252, "band_gap_eV": 3.9, "least_direct_gap_eV": 3.98, "magnetic_order": "none"}, "structure": {"cell": {"a": 5.221, "b": 8.888, "c": 8.491, "beta": 93.54}, "sites": [["Sr", "2a", 0.2001, 0, 0.0301], ["Sr", "2a", 0.252, 0.9927, 0.4898], ["Al", "2a", 0.1993, 0.3235, 0.3205], ["Al", "2a", 0.222, 0.3251, 0.7093], ["Al", "2a", 0.2716, 0.655, 0.2005], ["Al", "2a", 0.2891, 0.6628, 0.8097], ["O", "2a", 0.0618, 0.1994, 0.8312], ["O", "2a", 0.0997, 0.8294, 0.7937], ["O", "2a", 0.1006, 0.5101, 0.7326], ["O", "2a", 0.1152, 0.2738, 0.5139], ["O", "2a", 0.3438, 0.5034, 0.3305], ["O", "2a", 0.3573, 0.6055, 0.0086], ["O", "2a", 0.4075, 0.177, 0.2693], ["O", "2a", 0.4368, 0.8229, 0.2642]], "relaxed_in": "rVV10", "starting_structure": "a measured one from the Crystallography Open Database", "before_relaxation": {"space_group": "P2_1", "cell": {"a": 5.163, "b": 8.816, "c": 8.447, "beta": 93.42}, "sites": [["Sr", "2a", 0.202, 0, 0.0292], ["Sr", "2a", 0.2507, 0.9929, 0.4905], ["Al", "2a", 0.2025, 0.3222, 0.3191], ["Al", "2a", 0.2236, 0.3244, 0.7087], ["Al", "2a", 0.2713, 0.6535, 0.2003], ["Al", "2a", 0.2842, 0.6615, 0.8105], ["O", "2a", 0.064, 0.1959, 0.826], ["O", "2a", 0.094, 0.8239, 0.794], ["O", "2a", 0.102, 0.5089, 0.735], ["O", "2a", 0.124, 0.2739, 0.513], ["O", "2a", 0.345, 0.4999, 0.327], ["O", "2a", 0.349, 0.6049, 0.01], ["O", "2a", 0.411, 0.1769, 0.264], ["O", "2a", 0.436, 0.8189, 0.265]]}}, "measured": ["Measured at an unlisted temperature: a = 5.163 Å, b = 8.816 Å, c = 8.447 Å and β = 93.42° (Zeitschrift für anorganische und allgemeine Chemie, 1981; COD 2002284). The relaxed volume is 2.5% larger. In the measured cell, the relaxed fractional coordinates put every atom within 0.06 Å of its measured place."], "notes_on_the_results": {"notes": ["Relaxed SrAl₂O₄: space group P2_1, 28 atoms in the primitive cell, 14.05 Å³ per atom, 3.47 g/cm³", "Neighbours: Sr1 has 8 O at 2.52 to 3.25 Å and 4 Al at 3.26 to 3.40 Å [2 more O at 3.61 to 3.68 Å]. Sr2 has 7 O (6 at 2.53 to 2.73 and 1 at 3.11 Å) [2 more O at 3.55 to 3.62 Å]. Al1, Al2, Al3 and Al4 have 4 O at 1.76 to 1.79 Å [AlO₄ tetrahedron, angles 102 to 115°]. O1, O2 and O6 have 2 Al at 1.77 to 1.79 Å (119 to 139° apart) and 2 Sr (1 at 2.52 to 2.54 and 1 at 3.06 to 3.25 Å). O3, O4, O7 and O8 have 2 Al at 1.76 to 1.79 Å (120 to 137° apart) and 2 Sr at 2.56 to 2.77 Å. O5 has 2 Al at 1.77 Å (126° apart) and 1 Sr at 2.53 Å. The shortest Al–Al distance is 3.07 Å and Sr–Sr 3.90 Å.", "Formation energy: −3.252 eV per atom, from fcc Sr (space group Fm-3m), fcc Al (space group Fm-3m) and O₂ molecules.", "Magnetism: no moments survive from a start with parallel spins.", "Band gap (rVV10): 3.90 eV, indirect, from the zone-boundary point k = (0.5, 0, 0) to Γ. The least direct gap is 3.98 eV, at Γ. Here k is in the reciprocal axes of the conventional cell."]}, "run_times": {"this_calculation": ["The learned potential PET-MAD, first guess at the structure, which DFT may not use (28 atoms): 14 s on 4 vCPUs (Intel Xeon).", "VASP, rVV10 single point, 2 runs (28 atoms): 92 s (12 k-points, spin-polarised, light settings) and 4.1 min (54 k-points) on 32 vCPUs (AMD EPYC).", "The learned potential PET-OMat, finite-difference Hessian to precondition DFT's relaxation (28 atoms): 12 s on 4 vCPUs (AMD EPYC).", "VASP, rVV10 relaxation (28 atoms, 12 k-points, 4 steps): 6.9 min on 32 vCPUs (AMD EPYC).", "VASP, rVV10 single point with band energies (28 atoms, 24 k-points, bands at 97 k-points): 11 min on 32 vCPUs (AMD EPYC).", "Together these used 13 vCPU-hours."]}}